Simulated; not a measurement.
{"formula": "RbLiPuCl6", "space_group": "P-31c", "property": "magnetic ordering temperature, exchange couplings and magnons", "method": {"name": "r²SCAN+U (U = 1 eV on Pu) fit to collinear orders' energies, with a classical Monte Carlo", "program": "The DFT code and UppASD 6.0.2", "known_error": "Our tests had too few crystals with such spins to give its error."}, "notes": ["These values belong to the calculated collinear order, which may well not be the real one, and another order would have others.", "The couplings are from the energies of collinear orders, with the relaxed crystal held. 9 runs were made, in cells of up to 36 atoms. The k-meshes have 8 to 32 points. The order's distortion, which is averaged out of the structure, is left out of these runs too. It lowers the calculated order, so the model can understate that order's stability and its ordering temperature.", "The Curie–Weiss temperature is much rougher than an ordering temperature, and can have the wrong sign where couplings compete.", "With the same couplings, quantum spins S would have mean-field and Curie–Weiss temperatures (S + 1)/S times as large as these classical ones.", "With a U the couplings and magnons may still be too strong. Classical spins order too low, which can hide that in the temperature.", "The remaining notes are on the crystal's structure and ground state.", "An order of f orbitals can distort a crystal far more here than it really does.", "r²SCAN+U can choose the wrong magnetic order, or give one to a crystal that really has none."], "caution": "Some of these results are doubtful; see the notes after them.", "values": {"curie_temperature_K": null}, "structure": {"cell": {"a": 6.748, "c": 14.6}, "sites": [["Rb", "2b", 0, 0, 0], ["Li", "2c", "1/3", "2/3", 0.25], ["Pu", "2d", "2/3", "1/3", 0.25], ["Cl", "12i", -0.0023, 0.3655, 0.6494]], "relaxed_in": "r²SCAN+U (U = 1 eV on Pu)", "starting_structure": "a calculated one from the Alexandria database"}, "ground_state": {"method": "r²SCAN+U", "program": "dft", "energy_above_hull_meV_per_atom": 1, "magnetic_order": "ferromagnetic", "kind_of_order_is_decided_in_this_method": false}, "notes_on_the_results": {"notes": ["Because of the f moments of Pu, none of the figures below is given as a value.", "They are fitted to E = −Σ J e·e over pairs of unit vectors, so a positive J favours parallel spins. There are 2 couplings, out to 8.3 Å, which take in those of longer bonds. Of the couplings, 1 is too small to tell from none, and taken as none. The fit misses the energies by 0.00 meV per spin, where those energies span 0.29 meV per spin. The spins are Pu 4.0 μB, by the orders' net moments. Spin–orbit coupling is left out, and the functional describes the f moments of Pu badly, so what follows may be far from the truth.", "The chief couplings in meV, each with the first atom's number of such neighbours: Pu–Pu +0.07 (6 at 6.75 Å).", "All of one atom's couplings add up to: Pu +0.43 meV.", "In the model this order is stable against every small turn, so no spiral, canting or other order lies lower.", "In a classical Monte Carlo (UppASD) it orders at 0.82 K, against 1.7 K in mean field. In one direction its order has next to no stiffness, since its layers or chains are hardly coupled or since couplings cancel, and a lone layer or chain of such spins never quite orders. So the Monte Carlo's figure is only an estimate: the temperature at which the order spreads across the finite sample that was simulated, or across one of its layers. Whether and where the real crystal orders would depend on its anisotropy and on quantum fluctuations, which are left out. The Curie–Weiss temperature is +1.7 K for these classical spins.", "Magnons, by UppASD's linear spin-wave theory without anisotropy: their band is 0.32 meV wide, and some spins twist almost freely, at least in one direction, so no stiffness is given for the long waves.", "The remaining notes are on the crystal's structure and ground state.", "The ground state's moments on plutonium are the spins alone, without the orbital moments that spin–orbit coupling brings. The real moments on plutonium, and their order, may be quite different, or they may vanish.", "The magnetic order is undecided, since the lowest states are too close to rank with confidence.", "An order of the f orbitals strains the crystal by up to 1.3% and shifts atoms by up to 0.06 Å, which is averaged out in the structure that is given."]}, "run_times": {"this_property": ["r²SCAN+U single point, 2 runs (18 atoms, 32 k-points, spin-polarised): 2.1 to 3.3 min each on 4 vCPUs (Intel Xeon).", "r²SCAN+U single point, 7 runs (36 atoms, spin-polarised): from 64 s (8 k-points) to 1.8 min (16 k-points) on 16 vCPUs (Intel Xeon), summing to 9.4 min.", "UppASD, classical Heisenberg Monte Carlo temperature scan with the model's ground state and spin waves (2 spins and 6 couplings per cell, supercells of some thousands of spins): 34 s on 16 vCPUs (AMD EPYC).", "Together these used 3.0 vCPU-hours."]}}